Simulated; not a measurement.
{"formula": "AgSc(SeO3)2", "space_group": "Pnma", "property": "relaxed structure and formation energy", "method": {"name": "r²SCAN", "program": "dft", "known_error": "On oxides and halides in our tests, it missed measured formation enthalpies by 0.07 eV per atom and volumes by 1% on average. Its competing phases and elements may have used any of our builds. Put on one zero, their energies agreed within 0.13 meV per atom in nine of ten, but about one magnetic run in fifty ended in another state."}, "notes": ["A learned potential took the relaxation's first steps, and DFT finished it. No distortion of lower symmetry was looked for, except any that an order of spins or orbitals brings, so the crystal may be unstable against one.", "The hull is built from a list of measured and predicted phases of these elements, in the same method. Most of those were relaxed by a learned potential and then loosely by DFT, which in a few left the potential's cell as it was.", "In our tests the cohesive energies of 22 transition metals missed by 0.4 eV per atom on average, and a compound carries its elements' errors in proportion.", "A label such as Se1 counts that element's sites, in the structure's order.", "Our list of phases has no other structure of this formula, so none was compared.", "r²SCAN puts Cu's and Ag's filled d levels too high, so such a compound's gap is typically 0.8 to 1.5 eV too narrow, and can close."], "values": {"formation_energy_eV_per_atom": -1.53, "energy_above_hull_meV_per_atom": 0, "cohesive_energy_eV_per_atom": 4.43, "band_gap_eV": 4.05, "gap_is_direct": false, "least_direct_gap_eV": 4.09, "density_g_per_cm3": 4.71, "volume_Å3_per_atom": 14.35, "magnetic_order": "none", "dimensions_of_bonding": 3, "is_polar": false, "nearest_neighbours_Å": {"Se–O": 1.69, "Sc–O": 2.06, "Ag–O": 2.56}, "neighbours": {"Ag": "8 O at 2.56 to 2.88 Å", "Sc": "6 O (1 at 2.06, 3 at 2.10 and 2 at 2.12 Å) [ScO₆ octahedron, angles 84 to 94°]", "Se1 and Se2": "3 O at 1.69 to 1.71 Å [SeO₃ trigonal pyramid]", "O1": "1 Se at 1.70 Å, 1 Sc at 2.10 Å (Se–O–Sc 129°) and 2 Ag at 2.88 Å", "O2": "1 Se at 1.69 Å and 1 Sc at 2.06 Å (Se–O–Sc 132°)", "O3": "1 Se at 1.71 Å, 1 Sc at 2.12 Å (Se–O–Sc 133°) and 2 Ag at 2.56 and 2.64 Å", "O4": "1 Se at 1.70 Å, 1 Sc at 2.10 Å (Se–O–Sc 134°) and 1 Ag at 2.78 Å"}, "shortest_distances_of_other_pairs_Å": {"Ag–Sc": 3.63}, "lowest_mixture_of_other_formulas": [{"formula": "Sc2(SeO3)3", "space_group": "P6_3/m", "share_of_atoms": 0.7, "formation_energy_eV_per_atom": -1.937, "structure_is_from": "the Materials Project"}, {"formula": "Ag2SeO3", "space_group": "P2_1/c", "share_of_atoms": 0.3, "formation_energy_eV_per_atom": -0.561, "structure_is_from": "the Materials Project"}], "energy_above_that_mixture_meV_per_atom": -6}, "structure": {"cell": {"a": 12.831, "b": 5.506, "c": 8.124}, "sites": [["Ag", "4c", 0.1179, 0.25, 0.0121], ["Sc", "4c", 0.4006, 0.25, 0.2021], ["Se", "4c", 0.2073, 0.25, 0.4946], ["Se", "4c", 0.4292, 0.25, 0.7821], ["O", "4c", 0.3348, 0.25, 0.4384], ["O", "4c", 0.4753, 0.25, 0.977], ["O", "8d", 0.0029, 0.5143, 0.1971], ["O", "8d", 0.2102, 0.0074, 0.6244]], "relaxed_in": "r²SCAN", "before_relaxation": {"source": "a guess, made by putting other elements into another crystal's structure, and relaxing or resizing it with learned potentials", "space_group": "Pnma", "cell": {"a": 12.866, "b": 5.49, "c": 8.2}, "sites": [["Ag", "4c", 0.1183, 0.25, 0.0204], ["Sc", "4c", 0.3988, 0.25, 0.2004], ["Se", "4c", 0.2086, 0.25, 0.4952], ["Se", "4c", 0.4296, 0.25, 0.7806], ["O", "4c", 0.3352, 0.25, 0.437], ["O", "4c", 0.4723, 0.25, 0.9758], ["O", "8d", 0.0018, 0.5126, 0.1995], ["O", "8d", 0.2125, 0.0071, 0.6246]]}}, "notes_on_the_results": {"notes": ["Through its 8 O, Ag shares edges with 2 Ag, 4 Sc and 3 Se, and corners with 2 Ag and 2 Se. Through its 6 O, Sc shares edges with 4 Ag, and corners with 6 Se. Through its 3 O, Se1 shares edges with 2 Ag, and corners with 3 Sc. Through its 3 O, Se2 shares an edge with 1 Ag, and corners with 2 Ag and 3 Sc.", "The formation energy is relative to fcc Ag, hcp Sc (ferromagnetic in r²SCAN, unlike the real metal; the moments lower that metal by about 40 meV per Sc atom), trigonal Se and O₂ molecules.", "The relaxed crystal is itself among the listed phases, one built by analogy with a form of NaScSe₂O₆.", "No moments survive from a start with parallel spins.", "The band gap is indirect, from Γ to a point near k = (0.05, 0.13, 0.42). The least direct gap lies at a point near k = (0.05, 0.08, 0.42). Here k is in the reciprocal axes of the conventional cell."]}, "run_times": {"relaxation_and_ground_state": ["The learned potential PET-MAD, first guess at the structure, which DFT may not use (40 atoms): 15 s on 4 vCPUs (AMD EPYC).", "r²SCAN single point (40 atoms, 16 k-points, spin-polarised): 16 s on 16 vCPUs (AMD EPYC).", "r²SCAN relaxation, 3 runs (40 atoms): from 15 s (16 k-points, 2 steps) to 21 s (16 k-points, 7 steps) on 16 vCPUs, summing to 53 s.", "r²SCAN single point with band energies, 3 runs (40 atoms, 16 k-points): from 14 s (bands at 17 k-points) to 27 s (bands at 59 k-points) on 16 vCPUs (AMD EPYC), summing to 64 s.", "Together these used 36 vCPU-minutes."]}}